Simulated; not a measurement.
{"formula": "Ca2MgAg3Ga4", "space_group": "P-4m2", "property": "relaxed structure and formation energy", "method": {"name": "r²SCAN", "program": "dft", "known_error": "On alloys and other crystals with few anions or none in our tests, it missed measured formation enthalpies by 0.05 eV per atom and volumes by 1.5% on average. Its competing phases and elements may have used any of our builds. Put on one zero, their energies agreed within 0.13 meV per atom in nine of ten, but about one magnetic run in fifty ended in another state."}, "notes": ["A learned potential took the relaxation's first steps, and DFT finished it. No distortion of lower symmetry was looked for, except any that an order of spins or orbitals brings, so the crystal may be unstable against one.", "The hull is built from a list of measured and predicted phases of these elements, in the same method. Most of those were relaxed by a learned potential and then loosely by DFT, which in a few left the potential's cell as it was.", "In our tests the cohesive energies of 22 transition metals missed by 0.4 eV per atom on average, and a compound carries its elements' errors in proportion.", "The states at the Fermi level are averaged over about 0.1 eV.", "A label such as Ag1 counts that element's sites, in the structure's order.", "The formation energy is relative to fcc Ca, hcp Mg, fcc Ag and α-Ga.", "Our list of phases has no other structure of this formula, so none was compared."], "structure": {"cell": {"a": 4.197, "c": 11.82}, "sites": [["Ca", "2g", 0, 0.5, 0.2567], ["Mg", "1a", 0, 0, 0], ["Ag", "1b", 0.5, 0.5, 0], ["Ag", "2g", 0, 0.5, 0.6369], ["Ga", "1c", 0.5, 0.5, 0.5], ["Ga", "1d", 0, 0, 0.5], ["Ga", "2g", 0, 0.5, 0.8521]], "relaxed_in": "r²SCAN", "before_relaxation": {"source": "a calculated one from the Alexandria database", "space_group": "P-4m2", "cell": {"a": 4.239, "c": 11.939}, "sites": [["Ca", "2g", 0, 0.5, 0.2549], ["Mg", "1a", 0, 0, 0], ["Ag", "1b", 0.5, 0.5, 0], ["Ag", "2g", 0, 0.5, 0.6386], ["Ga", "1c", 0.5, 0.5, 0.5], ["Ga", "1d", 0, 0, 0.5], ["Ga", "2g", 0, 0.5, 0.8532]]}}, "values": {"formation_energy_eV_per_atom": -0.299, "energy_above_hull_meV_per_atom": 113, "cohesive_energy_eV_per_atom": 2.88, "band_gap_eV": 0.0, "states_at_fermi_level_per_eV_per_atom": 0.46, "unenhanced_sommerfeld_coefficient_mJ_per_K2_per_mol_of_atoms": 1.09, "density_g_per_cm3": 5.64, "volume_Å3_per_atom": 20.82, "magnetic_order": "none", "dimensions_of_bonding": 3, "is_polar": false, "nearest_neighbours_Å": {"Ag–Ga": 2.54, "Mg–Ga": 2.73, "Ca–Ag": 3.22}, "neighbours": {"Ca": "6 Ag (4 at 3.22 and 2 at 3.69 Å), 8 Ga (4 at 3.23 and 4 at 3.56 Å) and 2 Mg at 3.69 Å", "Mg": "4 Ga at 2.73 Å, 4 Ag at 2.97 Å and 4 Ca at 3.69 Å", "Ag1": "4 Ga at 2.73 Å, 4 Mg at 2.97 Å and 4 Ca at 3.69 Å", "Ag2": "5 Ga (1 at 2.54 and 4 at 2.65 Å) and 4 Ca at 3.22 Å", "Ga1 and Ga2": "4 Ag at 2.65 Å, 4 Ga at 2.97 Å and 4 Ca at 3.56 Å [distorted cuboctahedron]", "Ga3": "3 Ag (1 at 2.54 and 2 at 2.73 Å), 2 Mg at 2.73 Å and 4 Ca at 3.23 Å"}, "lowest_mixture_of_other_formulas": [{"formula": "CaGa2", "space_group": "P6_3/mmc", "share_of_atoms": 0.6, "formation_energy_eV_per_atom": -0.601, "structure_is_from": "the Materials Project"}, {"formula": "MgAg3", "space_group": "Cmcm", "share_of_atoms": 0.4, "formation_energy_eV_per_atom": -0.13, "structure_is_by_analogy": true}], "energy_above_that_mixture_meV_per_atom": 113}, "notes_on_the_results": {"notes": ["No lower state came from starting with parallel spins."]}, "run_times": {"relaxation_and_ground_state": ["The learned potential PET-MAD, first guess at the structure, which DFT may not use (10 atoms): 18 s on 4 vCPUs (AMD EPYC).", "r²SCAN single point, 5 runs (10 atoms): from 11 s (50 k-points, spin-polarised) to 22 s (432 k-points) on 4 vCPUs (Intel Xeon), summing to 77 s.", "r²SCAN relaxation, 2 runs (10 atoms): 9 s (196 k-points, 5 steps) and 20 s (432 k-points, 6 steps) on 16 vCPUs (AMD EPYC).", "r²SCAN single point with band energies (10 atoms, 256 k-points, bands at 121 k-points): 12 s on 16 vCPUs (AMD EPYC).", "Together these used 17 vCPU-minutes."]}}